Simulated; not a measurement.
{"formula": "K3Sc3USe8", "space_group": "R-3m", "property": "magnetic ground state among collinear orders", "method": {"name": "r²SCAN+rVV10", "program": "dft", "known_error": "On compounds of Ce, Yb and the actinides in our tests, it told rightly whether a magnet has a net moment or is an antiferromagnet in 29 of 41, and gave moments to 30 of 43 that have no magnetic order. Its competing phases and elements may have used any of our builds. Put on one zero, their energies agreed within 0.13 meV per atom in nine of ten, but about one magnetic run in fifty ended in another state."}, "notes": ["The moments are spins alone, and a site's is that within a sphere whose radius is about 0.4 of its atom's shortest bond.", "A label such as Se2 counts that element's sites, in the structure's order.", "A partly filled 5f shell has several states in r²SCAN, and a calculation can end in one that is up to 0.1 eV per atom above the lowest, with another gap and another ranking of the magnetic orders.", "The moments on uranium are the spins alone, without the orbital moment, which opposes the spin and is usually as large or larger. The real moments on uranium, and their order, may be quite different, or they may vanish.", "r²SCAN puts the filled 5f levels of uranium too high and the empty ones too low, so the real gap may be much wider than r²SCAN's."], "caution": "Some of these results are doubtful; see the notes after them.", "structure": {"cell": {"a": 7.972, "c": 22.795}, "sites": [["K", "9d", 0.5, 0, 0.5], ["Sc", "9e", 0.5, 0, 0], ["U", "3a", 0, 0, 0], ["Se", "6c", 0, 0, 0.268], ["Se", "18h", 0.1603, 0.8397, 0.5998]], "relaxed_in": "r²SCAN+rVV10", "starting_structure": "a calculated one from the Alexandria database"}, "values": {"magnetic_order": "ferromagnetic", "kind_of_order_is_decided_in_this_method": false, "net_moment_μB_per_formula_unit": 2.0, "magnetisation_T": 0.056, "site_moments_μB": {"U": 1.95, "Se2": -0.03}, "list_of_orders_from_another_structure_or_filling": [{"order": "spins opposed in 2/3 of the U–U pairs at 7.96 Å and 2/3 at 8.89 Å", "energy_meV_per_magnetic_atom": -47}, {"order": "spins opposed in 2/3 of the U–U pairs at 7.96 Å and 1/3 at 8.89 Å", "energy_meV_per_magnetic_atom": -47}, {"order": "spins opposed in none of the U–U pairs at 7.96 Å and all at 8.89 Å", "energy_meV_per_magnetic_atom": -0.1}, {"order": "parallel spins", "energy_meV_per_magnetic_atom": 0}]}, "ground_state": {"method": "r²SCAN+rVV10", "program": "dft", "energy_above_hull_meV_per_atom": 6}, "notes_on_the_results": {"notes": ["By their coarse meshes of k-points, the list's energies can be several meV off.", "The magnetic order is undecided, since an order that lay near or below parallel spins in rougher runs has no final run on this structure. The values are for the lowest that has one.", "This is the lowest state found from seven collinear starts. The list's distances and energies, per U, are from rougher runs with fewer k-points, on the structure to which parallel spins first relaxed. With the two compared states relaxed and with the full k-points, the best other state lies 2.7 meV per U higher. The gap depends on the magnetic order: on the k-points of the final runs in r²SCAN+rVV10, an order with opposed spins at +2.7 meV per U has a gap about 0.3 eV wider than the given order's. The list leaves out the state without moments, which lies at +1036. In the list, the states at −0.1 and 0 are metals.", "Parallel spins gain 56 meV per U on leaving the crystal's symmetry, under which the electrons share a degenerate level's orbitals equally. That comes from filling some of those orbitals rather than others, together with the distortion, and mostly from the filling if the atoms hardly move.", "Spin–orbit coupling, which the search of orders leaves out, splits an f shell's levels by itself, so the real crystal may gain nothing by distorting.", "A distortion to a lower symmetry strains the crystal by up to 0.2% and shifts atoms by up to 0.01 Å, which is averaged out in the structure that is given.", "Another order, which lay 0.1 meV per U below parallel spins in the rougher runs, has no final run on this state's structure. So their lead may be smaller.", "The list is from before parallel spins gained 56 meV per U, so its differences hold much of that gain, and aren't couplings of the spins.", "Its bands and formation energy have no values with spin–orbit coupling, since the further runs for that didn't find the crystal's gap again, even without the coupling.", "The sizes of their spin moments in μB with the coupling, and in brackets without it, are: U 1.81 (1.96), net 1.89 (2.00) per formula unit."]}}